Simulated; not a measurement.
{"formula": "CsVP2O7", "space_group": "P2_1/c", "property": "magnetic ground state among collinear orders", "method": {"name": "r²SCAN+U (U = 1 eV on V)", "program": "dft", "known_error": "On oxides and halides with a U in our tests, it told rightly whether a magnet has a net moment or is an antiferromagnet in 158 of 184, missed measured ordered moments by 0.3 μB on average, and gave an order to 10 of 11 that really have none. Its competing phases and elements may have used one too. Put on one zero, their energies agreed within 0.13 meV per atom in nine of ten, but about one magnetic run in fifty ended in another state."}, "notes": ["The moments are spins alone, and a site's is that within a sphere whose radius is about 0.4 of its atom's shortest bond.", "In our tests on oxides, the gap in r²SCAN with a U missed measured ones by 0.5 eV on average, and was about as often too wide as too narrow."], "caution": "Some of these results are doubtful; see the notes after them.", "structure": {"cell": {"a": 7.734, "b": 10.044, "c": 8.362, "beta": 104.84}, "sites": [["Cs", "4e", 0.1944, 0.202, 0.0403], ["V", "4e", 0.2409, 0.6012, 0.2589], ["P", "4e", 0.1345, 0.5949, 0.8337], ["P", "4e", 0.428, 0.6273, 0.6832], ["O", "4e", 0.0078, 0.004, 0.7672], ["O", "4e", 0.0986, 0.7384, 0.7716], ["O", "4e", 0.1575, 0.5847, 0.0177], ["O", "4e", 0.3218, 0.5497, 0.7998], ["O", "4e", 0.3219, 0.6005, 0.5074], ["O", "4e", 0.3861, 0.0661, 0.7726], ["O", "4e", 0.4402, 0.7272, 0.233]], "relaxed_in": "r²SCAN+U (U = 1 eV on V)", "starting_structure": "a measured one from the Crystallography Open Database"}, "values": {"magnetic_order": "ferromagnetic", "kind_of_order_is_decided_in_this_method": false, "net_moment_μB_per_formula_unit": 2.0, "magnetisation_T": 0.15, "site_moments_μB": {"V": 1.55}, "list_of_orders": [{"order": "parallel spins", "energy_meV_per_magnetic_atom": 0}, {"order": "spins opposed in none of the V–V pairs at 5.14 Å, all at 5.31 Å and none at 5.34 Å", "energy_meV_per_magnetic_atom": 0.4}, {"order": "spins opposed in none of the V–V pairs at 5.14 Å, half at 5.31 Å and half at 5.34 Å", "energy_meV_per_magnetic_atom": 0.8}, {"order": "spins opposed in half of the V–V pairs at 5.14 Å, none at 5.31 Å and none at 5.34 Å", "energy_meV_per_magnetic_atom": 1.1}, {"order": "spins opposed in all of the V–V pairs at 5.14 Å, none at 5.31 Å and all at 5.34 Å", "energy_meV_per_magnetic_atom": 1.2}]}, "ground_state": {"method": "r²SCAN+U", "program": "dft", "energy_above_hull_meV_per_atom": 0}, "notes_on_the_results": {"notes": ["By their coarse meshes of k-points, the list's energies can be several meV off.", "The magnetic order is undecided, since the lowest states are too close to rank with confidence. One of them has opposed spins and no net moment, and the values are for another.", "This is the lowest state found from 15 collinear starts. The list's distances and energies, per V, are from rougher runs with fewer k-points, on the structure relaxed from parallel spins. With the full k-points, and relaxed only where that promised a gain, the best other state of short period lies 0.8 meV per V higher. An order that turns over less often, as with two layers up and two down, lies closer to parallel spins, at +0.4 meV per V with the full k-points, but isn't counted as the best other state. The gap depends on the order: in r²SCAN+U and on the same k-points, another state, with opposed spins and no net moment, has a gap that is 0.07 eV wider. In the rougher runs, an opposed order at +1.7 meV per V has a gap in r²SCAN+U that is 0.25 eV wider than parallel spins'. The list leaves out further states, from +1.2 up.", "The electrons with a U may settle in several states, and this is the lowest that a search found in this cell."]}}